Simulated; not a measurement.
{"formula": "MgMnSnO4", "space_group": "Imma", "property": "effective masses", "method": {"name": "r²SCAN+U without spin–orbit coupling or phonons, as the bare bands' conductivity masses, averaged over each edge's carriers at 300 K", "program": "The DFT code and BoltzTraP2 26.3.1", "known_error": "We have no test on magnets, whose masses depend strongly on the functional and the U."}, "notes": ["A carrier's mass is the harmonic mean over directions.", "The distance to the next band is the least at one k-point, among the states within 0.1 eV of the edge.", "The moments are held in their order, which a real crystal may have lost at 300 K. Another order, even of nearly the same energy, can halve or double a heavy mass.", "Values are capped at 50 mₑ. A heavier mass is only rough, and the interpolation's noise can make it far too light.", "These masses can depend strongly on the U, and with the same U two codes differed by a quarter in one of our tests. Real carriers in such a crystal may hop as small polarons, which are left out.", "The remaining notes are on the crystal's structure and ground state.", "In our tests on oxides of divalent Mn or Ni, the gap in r²SCAN with a U was mostly too narrow, by up to 1.8 eV.", "r²SCAN+U can choose the wrong magnetic order, or give one to a crystal that really has none."], "caution": "Some of these results are doubtful; see the notes after them.", "values": {"electron_mass_mₑ": 0.33, "electron_masses_by_direction_mₑ": {"along b": 0.32, "along c": 0.34, "along a": 0.35}, "electron_density_of_states_mass_mₑ": 0.33, "effective_density_of_conduction_states_at_300_K_per_cm3": 4.7e+18, "distance_to_the_next_conduction_band_of_its_spin_eV": 2.19, "hole_mass_mₑ": 2.9, "hole_masses_by_direction_mₑ": {"along a": 1.6, "along b": 2.4, "along c": "over 50"}, "hole_density_of_states_mass_mₑ": 6.1, "effective_density_of_valence_states_at_300_K_per_cm3": 3.8e+20, "distance_to_the_next_valence_band_of_its_spin_eV": 0.0}, "structure": {"cell": {"a": 6.102, "b": 6.289, "c": 8.867}, "sites": [["Mg", "4e", 0, 0.25, 0.6399], ["Mn", "4c", 0.25, 0.25, 0.25], ["Sn", "4a", 0, 0, 0], ["O", "8h", 0, 0.0076, 0.2293], ["O", "8i", 0.2318, 0.25, 0.9987]], "relaxed_in": "r²SCAN+U (U = 1.7 eV on Mn)", "starting_structure": "a calculated one from the Alexandria database"}, "ground_state": {"method": "r²SCAN+U", "program": "dft", "energy_above_hull_meV_per_atom": 56, "magnetic_order": "antiferromagnetic"}, "notes_on_the_results": {"notes": ["Holes: 1.61 mₑ along a, 2.42 along b and 450 along c, with a harmonic mean of 2.89. Their density-of-states mass, with all bands and valleys, is 6.12 mₑ. At the edge's own wavevector, the next band of its spin lies 0.01 eV lower. Among the states within 0.1 eV of the edge, that vertical distance falls to zero.", "The gap of these bands, 0.74 eV, is well under HSE06's, 1.65, so their edges may be other states than the real ones, or have other shapes.", "The magnetic cell is twice as large as the crystal's primitive cell. That folds the bands, so the next band can be the same one, brought from another wavevector.", "The remaining notes are on the crystal's structure and ground state.", "The crystal lies 56 meV per atom above another structure of this formula, one built by analogy with a form of MgZnSnO₄, in space group Imma too but with its atoms arranged differently."]}, "run_times": {"this_property": ["r²SCAN+U single point with band energies, 6 runs (28 atoms, 108 k-points, spin-polarised): from 22 s (bands at 36 k-points) to 86 s (bands at 320 k-points) on 16 vCPUs (AMD EPYC), summing to 5.5 min.", "BoltzTraP2, band interpolation and Boltzmann transport (28 atoms, 6 bands, 391 irreducible k-points): 8 s on 4 vCPUs (AMD EPYC).", "Together these used 89 vCPU-minutes."]}}